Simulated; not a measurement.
{"formula": "Cr5Se6", "space_group": "P-31c", "property": "magnetic ground state among collinear orders", "method": {"name": "r²SCAN", "program": "dft", "known_error": "On metals of V to Ni other than oxides and halides in our tests, it told rightly whether a magnet has a net moment or is an antiferromagnet in 82 of 96, made strong magnets' net moments 14% too large on average, and gave moments to 13 of 22 that have no magnetic order. Its competing phases and elements may have used any of our builds. Put on one zero, their energies agreed within 0.13 meV per atom in nine of ten, but about one magnetic run in fifty ended in another state."}, "notes": ["The moments are spins alone, and a site's is that within a sphere whose radius is about 0.4 of its atom's shortest bond.", "A label such as Cr1 counts that element's sites, in the structure's order.", "The polarisation is averaged over about 0.1 eV.", "Without a U, r²SCAN can turn an insulating sulfide or selenide with moments into a metal, as r²SCAN did GaV₄S₈ in our tests, though most such metals had no gap in HSE06 either.", "r²SCAN can give a metal moments that are too large, or that the real one lacks, and can choose the wrong order.", "r²SCAN's large moments on Cr made several metals' volumes over 5% too large in our tests.", "r²SCAN puts the magnetic metals Cr, Fe and Co too low in energy beside many of their compounds, so this crystal's energy above the hull may be too high."], "caution": "Some of these results are doubtful; see the notes after them.", "structure": {"cell": {"a": 6.43, "c": 12.176}, "sites": [["Cr", "2a", 0, 0, 0.25], ["Cr", "2b", 0, 0, 0], ["Cr", "2c", "1/3", "2/3", 0.25], ["Cr", "4f", "1/3", "2/3", 0.5096], ["Se", "12i", 0.0107, 0.3375, 0.1205]], "relaxed_in": "r²SCAN", "starting_structure": "a guess, made by putting other elements into another crystal's structure, and relaxing or resizing it with learned potentials"}, "values": {"magnetic_order": "ferromagnetic", "kind_of_order_is_decided_in_this_method": true, "net_moment_μB_per_formula_unit": 18.0, "magnetisation_T": 0.96, "site_moments_μB": {"Cr1": 3.61, "Cr2": 3.29, "Cr3": 3.51, "Cr4": 3.35, "Se": -0.13}, "spin_polarisation_at_fermi_level_percent": 100, "whole_band_gap_of_the_insulating_spin_eV": 1.8, "list_of_orders": [{"order": "parallel spins", "energy_meV_per_magnetic_atom": 0}, {"order": "spins opposed in half of the Cr1–Cr2 pairs at 3.04 Å, none of the Cr1–Cr3 pairs at 3.71 Å, none of the Cr3–Cr4 pairs at 4.73 Å, half of the Cr2–Cr3 pairs at 4.80 Å and none of the Cr1–Cr4 pairs at 4.88 Å", "energy_meV_per_magnetic_atom": 19.6}, {"order": "spins opposed in all of the Cr1–Cr2 pairs at 3.04 Å, all of the Cr1–Cr3 pairs at 3.71 Å, all of the Cr3–Cr4 pairs at 4.73 Å, none of the Cr2–Cr3 pairs at 4.80 Å and none of the Cr1–Cr4 pairs at 4.88 Å", "energy_meV_per_magnetic_atom": 40}]}, "ground_state": {"method": "r²SCAN", "program": "dft", "energy_above_hull_meV_per_atom": 3}, "notes_on_the_results": {"notes": ["By their coarse meshes of k-points, the list's energies can be several meV off.", "This is the lowest state found from 21 collinear starts. The list's distances and energies, per Cr, are from rougher runs with fewer k-points, on the structure relaxed from parallel spins. With the two compared states relaxed and with the full k-points, the best other state lies 16.9 meV per Cr higher. The list leaves out further states, from +40 up.", "The Cr ions lie on a symmetry axis and, by a rough count from the net moment, may have their d level partly filled, and no run started from a Jahn–Teller distortion that alternates from ion to ion. So r²SCAN could have missed a gap that needs such a distortion, or an order of the orbitals or charges.", "It is a half-metal, with its gap in the minority spin."]}}